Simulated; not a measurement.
{"fragment": "WF", "formula": "WF", "covered_by": "O*, 12 in the cell, or 9.6 a nm²", "face": "tetragonal WSi₂(112)", "about": "Part of a network of reactions for the thermal atomic layer deposition of WSi2 on itself. The slab was cut from the crystal at rev-vdW-DF2's lattice (a = 3.226, c = 7.858 Å), and is 8.4 Å thick, with its lowest 57% of atoms held and Si outermost. In rev-vdW-DF2 it had the lowest surface energy of 19 endings of 9 low-index faces that aren't polar, each in its smallest cell, at chemical potentials midway between those of the film's equilibria with its two neighbouring solids. In rev-vdW-DF2's tests of this slab with Cl, CO and an adatom, a finer k-mesh than the energies' moved an energy of adsorption by up to 0.005 eV (0.3%), a wider cell (where the site was the same) by 0.04 eV (2.4%), and more held layers by 0.09 eV (5.5%), where the percentages are of those energies' mean size. Its outer atoms shift off their symmetric places, in patterns that lie within 0.02 eV a cell of one another. The film is taken to be this form of the crystal, though it may grow in another, or be amorphous.", "method": "Plane-wave PAW DFT in our DFT code. rev-vdW-DF2 made the structures and vibrations, from starts that learned potentials proposed, and r²SCAN+rVV10, optB88-vdW and RPBE are single points on those structures. optB88-vdW is close kin to rev-vdW-DF2, so their agreement shows little. RPBE has no dispersion, so it binds large fragments too weakly, to the slab and to each other. A star marks what is adsorbed. Energies are electronic, with no zero-point energy unless they say so. PET-MAD ran with D3 dispersion. The slab is W24Si60, with its lowest 48 atoms held, in a cell of 1.24 nm² by 22.5 Å, with a dipole correction. Its k-mesh is 2×2 shifted for structures and 3×3 for energies, which are extrapolated from a Gaussian smearing of 0.2 eV. Each energy had a search for lower electronic states. rev-vdW-DF2's also tested for a magnet, and the other methods have spin only where it found one. In a bond or a structure the slab's atoms are marked (s) and the layer's (l), and z is from the slab's highest atom under the layer alone. Atoms count as bonded within 1.22 times the sum of their covalent radii plus 0.1 Å, and hollows of different stacking aren't told apart. Wavenumbers are with the slab held still, so by the reduced mass the stretch of a bond to one of its atoms is too low, by up to about half where that atom is much the lighter. The layer is held still too, so the stretch of a heavy atom's bond to one of its light atoms can be several times too low. The layer's copies are spectators, and whatever the equation names is added to them. Every structure has that same count, which stay whole on the slab but are arranged anew, and its energy is taken against the layer alone, as its own search arranged it, which needn't be the lowest way. What is added can squeeze the spectators into the rest of a small cell, which can cost more than on a wide face at this coverage. Only a metal atom that is added, bare or in a complex, may bond to spectators, and not if one of its ligands is their like. Any other bond to one counts as another species, and so as another step. Whether such a layer would form, or last at a process's temperature, isn't tested here.", "the_layer_alone_in_rev-vdW-DF2": {"copies_by_their_bonds": {"O to 2 Si": 8, "O to 2 Si and 1 W": 3, "O to 1 Si and 1 W": 1}, "copies_under_a_slab_atom": 1, "it_rebuilds_the_face": "It moves atoms of the slab by up to about 1.8 Å."}, "known_errors": ["Against 9 binding energies of H, O and small molecules on Ru, Rh and Ir, derived from measurements, the mean absolute error was 0.33 eV (29% of the mean size) in rev-vdW-DF2, 0.49 (43%) in r²SCAN+rVV10, 0.33 (29%) in optB88-vdW and 0.29 (25%) in RPBE. In rev-vdW-DF2, all of them were too strong. RPBE's error is mostly that of NH₃ and two alkanes, which it binds too weakly or not at all. In rev-vdW-DF2, 7 differences between them of over 0.2 eV (0.61 on average) were 25% off, and 100% had the right sign. So rev-vdW-DF2 missed our pass mark (0.2 eV and 25%, with differences under 50% off and 85% right in sign). Trends between faces are barely tested. No measured case had a halogen, a precursor or a large ligand, or was on Mo or a compound.", "In all 26 whole reactions that were checked against tabulated enthalpies (of metal halides, carbonyls and RuO₄), all four methods put the way from the gaseous precursor to the film too far uphill, by a mean 1.6 to 1.9 eV a molecule (47% to 57% of the mean size). Their spread doesn't show this error, and how it's shared among the steps is unknown.", "That check is of clean faces. Among spectators only two values were checked, water's binding among O on Ru and CO's barrier to burning among O on Rh (with 0.44 of a layer, against the measured 0.5), and the mean absolute error was 0.18 eV (20% of the mean size) in rev-vdW-DF2, 0.33 (37%) in r²SCAN+rVV10, 0.18 (21%) in optB88-vdW and 0.27 (30%) in RPBE. These are too few for a pass.", "A lower arrangement may exist. A fragment that is no step's reactant has seldom had such a start.", "Of 161 random states and tops on covered faces, a search twice as long from another seed found one lower by over 0.1 eV for 29 (18%), by 1.12 eV at most, and only a higher one for 25. It found one for 1 of the 2 that had none.", "In 14 random cases with no spin in the narrower cells, VASP's r²SCAN+rVV10 gave the saddles' heights over their two ends within 0.008 eV of this program's on average (1.0% of their mean size), and 0.04 eV at worst."], "search": "The learned potential PET-MAD relaxed 118 starts, and then 64 changes to the lowest. Some were set aside, as one of the slab's atoms left its site (6 starts); it broke up (1 start); a spectator rose out of contact with the slab (1 start). Another learned potential relaxed the lowest again. DFT relaxed 3 of the proposed structures.", "reaction": "W(solid) + HF(g) → WF* + 0.5 H2(g)", "its_energy_eV": {"covered": {"rev-vdW-DF2": -0.2, "r²SCAN+rVV10": -0.49, "optB88-vdW": -0.29, "RPBE": -0.08, "range": "0.41 eV, 155% of their mean size (0.29 eV without RPBE)", "signs": "agree"}, "clean": {"rev-vdW-DF2": -0.8, "r²SCAN+rVV10": -0.91, "optB88-vdW": -0.88, "RPBE": -0.83}}, "rise_from_the_clean_face_eV": {"rev-vdW-DF2": 0.6, "r²SCAN+rVV10": 0.42, "optB88-vdW": 0.59, "RPBE": 0.75, "range": "0.33 eV, 56% of their mean size (0.18 eV without RPBE)", "signs": "agree"}, "in_rev-vdW-DF2": {"bonded": "W to 5 Si and 2 W", "bonded_on_the_clean_face": "W to 5 Si and 2 W", "bonds_to_the_slab_Å": {"W1–Si(s)": [2.42, 2.45, 2.5, 2.83, 3.14], "W1–W(s)": [2.6, 3.02]}, "own_bonds_Å": {"W1–F2": 1.87}, "bader_charge_e": 0.03, "bader_charges_e": {"W1": 0.65, "F2": -0.62}, "work_function_eV": {"the_layer_alone": 5.6, "with_it": 5.92}, "wavenumbers_cm-1": "96 117 134 177 192 634", "to_the_nearest_spectators_Å": ["W1–O(l) 3.60", "W1–O(l) 3.87", "W1–O(l) 4.38"], "structure_Å": "W1 0.00 0.00 -0.77; F2 0.11 0.41 1.05; Si(s) 0.59 -0.98 -3.35; Si(s) -0.20 1.61 -2.61; W(s) 2.26 0.43 -1.99; W(s) -0.98 -2.55 -2.05; Si(s) -2.33 -0.58 -1.10; Si(s) -2.43 1.98 -0.67; Si(s) 1.31 -2.10 -1.13; O(l) 1.83 -2.96 0.14; O(l) 1.66 3.34 0.28; O(l) -3.46 2.28 0.65"}, "notes_on_the_results": {"doubts": ["WF*, with the layer, moves an atom of the slab by about 1.94 Å, so it doesn't simply lie on the face as that was cut.", "In rev-vdW-DF2 1 of 3 starts of WF* didn't stay as they were. The lowest of those moved an atom of the surface by 2.4 Å, 0.11 eV above the given state."]}, "run_times": ["a search for a fragment's layers with the learned potential PET-MAD (113 atoms): 4,256 s on 16 vCPUs (AMD EPYC).", "anneals by molecular dynamics, and relaxations with a learned potential, and not DFT (96 atoms): 103 s on one shared H100.", "relaxations with a learned potential, and not DFT, 2 runs (96 to 98 atoms): 1 to 2 s each on one shared H100.", "rev-vdW-DF2 relaxation of a slab in our DFT code, 8 runs (96 to 98 atoms): 70 to 136 s each on 16 vCPUs (AMD EPYC, Intel Xeon).", "rev-vdW-DF2 single point on a slab in our DFT code, with a search for lower electronic states, 6 runs (96 to 98 atoms): 18 to 586 s each on 16 vCPUs (AMD EPYC, Intel Xeon).", "a search for a fragment's poses with the learned potential PET-MAD (86 atoms): 208 s on 16 vCPUs (AMD EPYC).", "a search for a fragment's poses among spectators with the learned potential PET-MAD (98 atoms): 769 s on 16 vCPUs (AMD EPYC).", "r²SCAN+rVV10 single point on a slab in our DFT code, with a search for lower electronic states, 3 runs (96 to 98 atoms): 91 to 199 s each on 16 vCPUs (AMD EPYC, Intel Xeon).", "optB88-vdW single point on a slab in our DFT code, with a search for lower electronic states, 3 runs (96 to 98 atoms): 32 to 48 s each on 16 vCPUs (AMD EPYC, Intel Xeon).", "RPBE single point on a slab in our DFT code, with a search for lower electronic states, 3 runs (96 to 98 atoms): 27 to 32 s each on 16 vCPUs (AMD EPYC).", "rev-vdW-DF2 force constants of an adsorbate by finite differences in our DFT code (98 atoms): 115 s on 16 vCPUs (AMD EPYC)."]}